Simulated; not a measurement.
{"material": "amorphous SiO₂/largely crystalline HfO₂ with an oxide layer of Ga", "family": "dipole layers between amorphous silica and largely crystalline hafnia", "design": {"dopant": "Ga", "codopant": null, "share": 50}, "added_cations_1e14_per_cm2": {"Ga": 7.26}, "method": "Learned potentials made this structure. NEP89 quenched the two films, and PET-MAD relaxed them, and then, with every mass set to 25 u, melted the middle of the stack at 5000 K, held it at 3200 K for 4.5 ps, cooled it to 1400 K in 9 ps and then to 100 K, and relaxed it. r²SCAN at 500 eV (PAW, Γ point, dipole correction) then relaxed it for up to 12 steps, towards 0.12 eV/Å. Atoms tagged 0 stayed where the potentials put them, and those tagged 2 moved as one body. The undoped stacks' and crystalline oxides' values were calculated beforehand in the DFT code, with the same PAW files. A threshold shift is the vacuum step of a blank, which is the same stack with a layer of HfO₂, less this stack's.", "check_against_measurements": "This method missed its check: for six elements, differences between mean shifts were 0.32 V off, where 0.25 was allowed and predicting no change gives 0.44. That supports a large change's direction, and not its size. The other quantities are unchecked. No measured shift was compared for Ga.", "limits": "There is no silicon channel, gate metal or fixed charge, and the layer was put at the interface by hand. The potentials have no explicit long-range electrostatics. PET-MAD's energies favour large dipoles more than r²SCAN's do, so it probably exaggerates differences between layers. The slab's free faces can set its gap. The melt's height is fixed by an assumed volume for each oxide, which the added thickness mostly repeats.", "note": "This is one small glass. Its step scatters from glass to glass by 0.6 to 1.2 V, depending on the layer, so only the mean of many is a prediction. A state's shares are as the DFT code divides it among the atoms, and another division would give other shares.", "zero_of_the_shifts": "The blank only adds HfO₂ to HfO₂, which should shift nothing, yet its vacuum step lies 0.26 ± 0.05 V from that of the stack with no layer, for an unknown cause. So the zero of these shifts is unsure by about that much, and those from the blank were mostly more negative than the measured ones.", "threshold_shift_of_all_cells_V": {"mean": 0.137, "standard_error": 0.067, "cells": 128, "mean_from_the_stack_with_no_layer": 0.402}, "r2SCAN": {"vacuum_step_hafnia_less_silica_eV": -2.004, "slab_gap_eV": 3.618, "highest_filled_state_shares": {"O": 0.97, "Si": 0.03, "Hf": 0.0, "Ga": 0.0}, "lowest_empty_state_shares": {"O": 0.52, "Si": 0.02, "Hf": 0.07, "Ga": 0.39}, "threshold_shift_V": 1.036, "largest_force_left_eV_per_angstrom": 0.061, "dopants": {"Ga": {"effective_coordination_number": 3.82, "oxygen_bond_angstrom": 1.852, "share_of_its_oxygens_on_Si": 0.45, "share_of_its_oxygens_on_Hf": 0.45}}, "Si_O_Si_bridges": 42, "oxygens_on_one_Si": 12, "O_O_bonds": 0}, "structure_from_the_learned_potentials": {"cell_angstrom": [10.5, 10.5, 28.0], "elements": "O O O Si O O Si O O Si Si Si O O Si Si O Si O Si O Si Si Si O O Si O Si O O O Si Si O O Si O O Si O O Si O O O O O O O O O O Si O Si Si O O Si O O O O O O O O Si O O O O Hf Hf O O O O O O O O Hf Hf O O Hf O O O Hf O O O O Hf Hf O O O O Hf O Hf O O O Hf O Hf Hf O O O O O Hf Hf Hf O O O Hf Hf O O Hf O Hf O O O Hf O Hf O O O O Hf O Hf O Ga Ga O O O O Ga Ga Ga O O O Ga O O Ga O Ga O O", "tags": "01101111001111000100001000001101110101111011110100001100111001111000101021211221222121121211111111222211122221221211122112212211122222112112221111111111111111111111", "positions_angstrom": [[9.99, 1.163, 5.204], [5.303, 1.222, 9.92], [5.421, 0.163, 16.912], [6.334, 0.602, 6.994], [9.868, 8.597, 9.213], [5.589, 4.853, 11.481], [6.817, 3.798, 11.657], [9.936, 9.328, 11.696], [8.33, 4.993, 7.697], [7.31, 4.896, 8.961], [0.685, 1.859, 9.03], [4.694, 8.664, 9.82], [8.154, 0.201, 10.491], [10.427, 3.018, 9.88], [10.016, 8.405, 7.585], [2.273, 7.023, 6.814], [2.165, 5.665, 5.916], [5.943, 6.438, 11.16], [5.89, 4.426, 8.28], [10.462, 2.546, 5.993], [2.137, 4.033, 7.985], [7.879, 7.685, 5.771], [2.856, 3.671, 11.649], [8.198, 4.75, 6.08], [9.816, 9.944, 7.084], [5.176, 10.099, 6.442], [4.969, 8.501, 6.664], [7.59, 0.715, 5.976], [6.657, 1.429, 13.591], [6.995, 6.26, 9.857], [8.616, 7.689, 7.208], [3.429, 2.13, 11.433], [0.193, 4.285, 10.845], [9.6, 9.889, 10.201], [2.608, 6.528, 8.339], [7.57, 3.773, 10.192], [9.007, 10.452, 5.759], [1.251, 3.616, 11.873], [3.201, 4.525, 10.286], [6.619, 0.186, 9.909], [1.415, 7.758, 14.665], [3.49, 7.952, 6.22], [3.353, 5.038, 14.477], [6.536, 7.08, 12.532], [0.137, 0.481, 9.655], [5.469, 0.369, 13.693], [8.546, 9.016, 5.007], [9.526, 5.027, 11.628], [6.987, 0.029, 8.359], [0.841, 7.789, 6.863], [8.214, 6.169, 5.237], [1.482, 3.083, 5.633], [4.606, 7.259, 10.65], [2.896, 7.699, 15.285], [6.249, 7.796, 5.926], [5.566, 3.624, 6.881], [2.248, 5.17, 9.149], [3.852, 6.625, 14.533], [3.514, 9.162, 15.231], [2.477, 4.132, 6.401], [10.492, 2.224, 7.576], [6.432, 2.325, 12.219], [6.048, 9.292, 10.47], [2.356, 1.594, 9.183], [3.23, 4.569, 12.928], [5.664, 2.043, 7.194], [4.088, 3.887, 6.253], [4.992, 8.235, 8.253], [3.636, 1.078, 10.149], [6.736, 4.058, 5.833], [0.836, 5.436, 9.877], [9.41, 3.754, 5.65], [3.823, 0.25, 20.979], [9.251, 0.229, 18.911], [2.41, 5.507, 21.464], [5.445, 7.211, 17.35], [2.617, 0.22, 17.461], [9.031, 2.008, 22.944], [9.033, 9.004, 22.945], [2.657, 5.705, 19.158], [1.295, 0.257, 21.179], [6.546, 3.758, 21.179], [0.973, 9.008, 22.991], [6.688, 5.547, 17.622], [10.327, 0.256, 22.571], [5.659, 3.743, 17.316], [8.847, 7.185, 13.989], [2.411, 9.007, 21.464], [7.992, 2.03, 19.202], [9.032, 5.508, 22.946], [0.818, 1.867, 15.549], [9.368, 3.801, 18.881], [7.908, 0.115, 17.407], [10.5, 5.573, 18.902], [7.955, 5.542, 19.346], [6.608, 2.37, 14.961], [4.114, 7.216, 18.854], [6.966, 2.09, 17.284], [9.074, 7.251, 20.986], [3.781, 9.005, 22.937], [9.075, 0.252, 20.988], [0.973, 2.008, 22.992], [1.422, 9.009, 17.775], [7.983, 7.279, 17.379], [1.578, 5.383, 17.437], [6.547, 0.259, 21.178], [3.822, 3.754, 20.981], [1.294, 3.757, 21.176], [5.074, 7.257, 22.566], [0.017, 1.974, 19.022], [7.663, 9.008, 21.472], [2.409, 2.008, 21.463], [10.498, 8.945, 19.188], [6.221, 2.007, 22.992], [5.216, 5.461, 19.132], [2.754, 3.644, 17.552], [0.124, 0.047, 17.314], [5.074, 0.256, 22.564], [10.327, 3.756, 22.57], [1.499, 1.977, 17.645], [2.797, 1.936, 19.357], [1.296, 7.256, 21.178], [6.548, 7.258, 21.181], [4.276, 3.619, 18.86], [5.074, 3.757, 22.565], [6.221, 5.506, 22.993], [7.94, 8.984, 19.339], [6.69, 8.92, 17.567], [5.357, 1.864, 18.867], [7.661, 2.008, 21.471], [3.78, 2.005, 22.934], [3.782, 5.508, 22.936], [0.974, 5.506, 22.99], [10.327, 7.256, 22.57], [2.722, 7.377, 17.007], [9.318, 7.242, 18.868], [3.824, 7.253, 20.979], [5.231, 9.051, 19.031], [0.12, 7.427, 17.033], [9.072, 3.755, 20.988], [7.662, 5.508, 21.472], [6.221, 9.009, 22.992], [4.149, 0.266, 18.809], [2.702, 8.875, 19.305], [5.121, 9.941, 15.187], [6.906, 7.225, 14.343], [0.27, 3.775, 17.273], [8.816, 2.007, 16.073], [3.561, 9.881, 10.06], [2.077, 5.091, 15.478], [9.056, 5.396, 13.308], [10.196, 7.664, 15.207], [10.073, 3.303, 15.584], [9.894, 4.842, 14.773], [9.738, 9.514, 14.815], [8.135, 0.755, 13.5], [9.9, 0.6, 15.698], [4.515, 4.082, 14.983], [6.821, 5.712, 15.437], [6.258, 4.164, 14.659], [6.567, 8.723, 15.345], [9.049, 9.772, 13.135], [7.457, 4.385, 13.107], [8.075, 3.936, 17.371]]}, "structure_after_r2SCAN": {"cell_angstrom": [10.5, 10.5, 28.0], "elements": "O O O Si O O Si O O Si Si Si O O Si Si O Si O Si O Si Si Si O O Si O Si O O O Si Si O O Si O O Si O O Si O O O O O O O O O O Si O Si Si O O Si O O O O O O O O Si O O O O Hf Hf O O O O O O O O Hf Hf O O Hf O O O Hf O O O O Hf Hf O O O O Hf O Hf O O O Hf O Hf Hf O O O O O Hf Hf Hf O O O Hf Hf O O Hf O Hf O O O Hf O Hf O O O O Hf O Hf O Ga Ga O O O O Ga Ga Ga O O O Ga O O Ga O Ga O O", "tags": "01101111001111000100001000001101110101111011110100001100111001111000101021211221222121121211111111222211122221221211122112212211122222112112221111111111111111111111", "positions_angstrom": [[9.99, 1.163, 5.204], [5.341, 1.146, 9.945], [6.144, -0.065, 16.67], [6.334, 0.602, 6.994], [9.906, 8.554, 9.197], [5.852, 4.829, 11.542], [7.102, 3.779, 11.652], [10.103, 9.232, 11.633], [8.33, 4.993, 7.697], [7.31, 4.896, 8.961], [0.759, 1.788, 8.98], [4.745, 8.596, 9.834], [8.214, 0.116, 10.474], [10.626, 2.961, 9.9], [10.016, 8.405, 7.585], [2.273, 7.023, 6.814], [2.165, 5.665, 5.916], [6.09, 6.412, 11.134], [5.89, 4.426, 8.28], [10.462, 2.546, 5.993], [2.137, 4.033, 7.985], [7.879, 7.685, 5.771], [2.966, 3.566, 11.546], [8.198, 4.75, 6.08], [9.816, 9.944, 7.084], [5.176, 10.099, 6.442], [4.969, 8.501, 6.664], [7.59, 0.715, 5.976], [7.11, 1.276, 13.451], [7.054, 6.28, 9.795], [8.616, 7.689, 7.208], [3.406, 2.0, 11.365], [0.329, 4.251, 10.823], [9.67, 9.834, 10.205], [2.608, 6.528, 8.339], [7.698, 3.774, 10.122], [9.007, 10.452, 5.759], [1.382, 3.668, 11.919], [3.31, 4.431, 10.197], [6.675, 0.125, 9.918], [2.056, 7.512, 14.351], [3.49, 7.952, 6.22], [3.88, 4.836, 14.24], [6.826, 7.116, 12.404], [0.183, 0.438, 9.622], [5.776, 0.396, 13.572], [8.546, 9.016, 5.007], [9.616, 4.969, 11.542], [6.987, 0.029, 8.359], [0.841, 7.789, 6.863], [8.214, 6.169, 5.237], [1.482, 3.083, 5.633], [4.703, 7.188, 10.682], [3.522, 7.482, 14.988], [6.249, 7.796, 5.926], [5.566, 3.624, 6.881], [2.324, 5.154, 9.132], [4.512, 6.392, 14.298], [4.075, 8.975, 15.023], [2.477, 4.132, 6.401], [10.492, 2.224, 7.576], [6.874, 2.244, 12.142], [6.1, 9.226, 10.464], [2.431, 1.488, 9.075], [3.548, 4.426, 12.746], [5.664, 2.043, 7.194], [4.088, 3.887, 6.253], [4.992, 8.235, 8.253], [3.676, 0.971, 10.089], [6.736, 4.058, 5.833], [0.953, 5.435, 9.912], [9.41, 3.754, 5.65], [4.812, 0.18, 20.65], [10.157, 0.18, 18.561], [3.4, 5.436, 21.134], [6.293, 7.17, 17.064], [3.483, 0.182, 17.154], [10.021, 1.938, 22.614], [10.022, 8.934, 22.615], [3.606, 5.592, 18.904], [2.285, 0.187, 20.849], [7.536, 3.688, 20.85], [1.963, 8.938, 22.661], [7.578, 5.514, 17.353], [11.316, 0.186, 22.242], [6.488, 3.752, 16.87], [9.302, 7.253, 13.795], [3.401, 8.936, 21.135], [8.952, 1.963, 18.909], [10.022, 5.438, 22.617], [1.717, 1.883, 15.191], [10.262, 3.71, 18.571], [8.72, 0.112, 17.096], [11.406, 5.508, 18.646], [8.898, 5.499, 19.022], [7.233, 2.191, 14.856], [5.002, 7.154, 18.558], [7.889, 2.052, 16.912], [10.064, 7.181, 20.657], [4.771, 8.934, 22.608], [10.064, 0.182, 20.658], [1.962, 1.938, 22.662], [2.308, 8.969, 17.404], [8.84, 7.226, 17.031], [2.406, 5.324, 17.237], [7.537, 0.189, 20.849], [4.811, 3.684, 20.651], [2.283, 3.686, 20.846], [6.064, 7.186, 22.236], [0.96, 1.894, 18.7], [8.652, 8.938, 21.142], [3.399, 1.938, 21.134], [11.438, 8.914, 18.843], [7.21, 1.937, 22.663], [6.145, 5.379, 18.824], [3.61, 3.608, 17.249], [0.99, 0.019, 16.938], [6.064, 0.186, 22.235], [11.316, 3.686, 22.24], [2.39, 1.928, 17.286], [3.755, 1.886, 19.02], [2.286, 7.186, 20.848], [7.537, 7.188, 20.851], [5.166, 3.559, 18.51], [6.064, 3.686, 22.235], [7.211, 5.436, 22.663], [8.889, 8.921, 18.987], [7.529, 8.882, 17.267], [6.287, 1.826, 18.446], [8.651, 1.938, 21.141], [4.769, 1.935, 22.605], [4.771, 5.438, 22.606], [1.964, 5.436, 22.661], [11.316, 7.186, 22.24], [3.494, 7.182, 16.719], [10.213, 7.204, 18.527], [4.813, 7.182, 20.65], [6.17, 8.977, 18.802], [0.94, 7.361, 16.759], [10.061, 3.685, 20.658], [8.651, 5.437, 21.143], [7.211, 8.939, 22.662], [5.055, 0.199, 18.478], [3.626, 8.808, 18.93], [5.661, 9.816, 14.977], [7.263, 7.11, 14.156], [1.097, 3.705, 16.976], [9.709, 2.008, 15.623], [3.596, 9.788, 10.07], [2.618, 4.957, 15.238], [9.363, 5.356, 13.254], [10.847, 7.51, 14.96], [10.998, 3.361, 15.22], [10.449, 4.959, 14.615], [10.468, 9.409, 14.638], [8.449, 0.394, 13.406], [10.804, 0.582, 15.287], [4.973, 3.784, 14.686], [7.431, 5.628, 15.225], [6.719, 3.992, 14.738], [7.188, 8.688, 15.042], [9.303, 9.321, 13.196], [7.784, 4.319, 13.094], [8.909, 3.852, 17.105]]}, "run_times": ["melt and quench of 2 cells with the learned potential PET-MAD, 64 runs (164 atoms): 2,658 to 6,344 s each on 4 vCPUs (AMD EPYC, Intel Xeon).", "r²SCAN relaxation, 128 runs (164 atoms): 89 to 1,094 s each on 16 vCPUs (AMD EPYC, Intel Xeon).", "HSE06 single point, 4 runs (164 atoms): 358 to 728 s each on 16 vCPUs (AMD EPYC, Intel Xeon)."]}